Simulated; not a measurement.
{"formula": "CuSb2F12", "space_group": "P-1", "property": "altermagnetism and spin splitting", "method": {"name": "r²SCAN+U+rVV10 (U = 3 eV on Cu)", "program": "dft", "known_error": "Its classing of a given order agreed with a second analysis for all 137 antiferromagnets in our tests, so it is as sure as the calculated order and structure."}, "notes": ["These values belong to the calculated collinear order, which may well not be the real one, and another order would have others.", "The values leave out spin–orbit coupling.", "The remaining notes are on the crystal's structure and ground state.", "In our tests on five chlorides and bromides, the gap in r²SCAN with a U was up to 1.5 eV too narrow. We have tested no fluoride, whose gap may be several eV too narrow.", "r²SCAN+U+rVV10 can choose the wrong magnetic order, or give one to a crystal that really has none."], "caution": "The crystal's structure or ground state is in some doubt; see the notes after the results.", "values": {"is_altermagnet": false, "largest_spin_moment_within_a_sphere_μB": 0.84}, "structure": {"cell": {"a": 4.891, "b": 5.3, "c": 8.535, "alpha": 74.37, "beta": 89.57, "gamma": 64.24}, "sites": [["Cu", "1a", 0, 0, 0], ["Sb", "2i", 0.228, 0.5115, 0.7321], ["F", "2i", 0.1921, 0.2614, 0.2828], ["F", "2i", 0.1942, 0.2487, 0.9403], ["F", "2i", 0.1958, 0.254, 0.631], ["F", "2i", 0.2735, 0.7275, 0.8727], ["F", "2i", 0.2985, 0.7457, 0.549], ["F", "2i", 0.3416, 0.7356, 0.2022]], "relaxed_in": "r²SCAN+U+rVV10 (U = 3 eV on Cu)", "starting_structure": "a guess, made by putting other elements into another crystal's structure, and relaxing or resizing it with learned potentials"}, "ground_state": {"method": "r²SCAN+U+rVV10", "program": "dft", "energy_above_hull_meV_per_atom": 0, "magnetic_order": "antiferromagnetic", "kind_of_order_is_decided_in_this_method": false}, "notes_on_the_results": {"notes": ["In the calculated order, spins are parallel out to 4.89 Å, and opposed in all of the Cu–Cu pairs at 5.30 Å and in all at 5.43 Å. The real crystal's pattern can be another.", "It isn't an altermagnet, since a translation takes one spin's atoms to the other's, which makes the two spins' bands the same at every k-point. None of the orders that were searched is one.", "The remaining notes are on the crystal's structure and ground state.", "The magnetic order is undecided, since the lowest states are too close to rank with confidence.", "The gap depends on the order: in r²SCAN+U+rVV10 and on the same k-points, another state, with a net moment of 1.0 μB per formula unit, has a gap that is 0.20 eV narrower."]}}